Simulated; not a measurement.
{"formula": "Y4TeSe5", "space_group": "C2/m", "property": "relaxed structure and formation energy", "method": {"name": "r²SCAN+rVV10", "program": "dft"}, "notes": ["A learned potential took the relaxation's first steps, and DFT finished it. No distortion of lower symmetry was looked for, except any that an order of spins or orbitals brings, so the crystal may be unstable against one.", "The values with spin–orbit coupling rest on a further run, with no atom moved. All the others leave it out.", "The hull is built from a list of measured and predicted phases of these elements, in the same method. Most of those were relaxed by a learned potential and then loosely by DFT, which in a few left the potential's cell as it was.", "In our tests the cohesive energies of 22 transition metals missed by 0.4 eV per atom on average, and a compound carries its elements' errors in proportion.", "A label such as Y1 counts that element's sites, in the structure's order.", "The formation energy is relative to hcp Y (ferromagnetic in r²SCAN+rVV10, unlike the real metal; the moments lower that metal by about 40 meV per Y atom), trigonal Te and trigonal Se.", "Our list of phases has no other structure of this formula, so none was compared."], "caution": "Some of these results are doubtful; see the notes after them.", "structure": {"cell": {"a": 17.899, "b": 4.146, "c": 8.46, "beta": 107.97}, "sites": [["Y", "4i", 0.1863, 0, 0.1313], ["Y", "4i", 0.4922, 0, 0.7244], ["Te", "2a", 0, 0, 0], ["Se", "2c", 0, 0, 0.5], ["Se", "4i", 0.3324, 0, 0.66], ["Se", "4i", 0.341, 0, 0.1259]], "relaxed_in": "r²SCAN+rVV10", "before_relaxation": {"source": "a calculated one from the Alexandria database", "space_group": "C2/m", "cell": {"a": 18.017, "b": 4.163, "c": 8.605, "beta": 106.69}, "sites": [["Y", "4i", 0.1842, 0, 0.1249], ["Y", "4i", 0.4939, 0, 0.7259], ["Te", "2a", 0, 0, 0], ["Se", "2c", 0, 0, 0.5], ["Se", "4i", 0.3353, 0, 0.6685], ["Se", "4i", 0.3402, 0, 0.1274]]}}, "values": {"formation_energy_eV_per_atom": -2.011, "energy_above_hull_meV_per_atom": 97, "cohesive_energy_eV_per_atom": 5.35, "band_gap_eV": 0.44, "gap_is_direct": true, "least_direct_gap_eV": 0.44, "density_g_per_cm3": 4.88, "volume_Å3_per_atom": 29.86, "magnetic_order": "none", "formation_energy_with_spin_orbit_eV_per_atom": -2.008, "band_gap_with_spin_orbit_eV": 0.35, "least_direct_gap_with_spin_orbit_eV": 0.35, "dimensions_of_bonding": 3, "is_polar": false, "nearest_neighbours_Å": {"Y–Se": 2.74, "Y–Te": 3.09}, "neighbours": {"Y1": "5 Se (1 at 2.78, 2 at 2.81 and 2 at 2.93 Å) and 1 Te at 3.17 Å [YSe₅Te octahedron, angles 80 to 109°]", "Y2": "4 Se (1 at 2.74, 2 at 2.84 and 1 at 2.86 Å) and 2 Te at 3.09 Å [YSe₄Te₂ octahedron, angles 82 to 97°]", "Te": "6 Y (4 at 3.09 and 2 at 3.17 Å)", "Se1": "4 Y at 2.84 Å", "Se2": "3 Y (1 at 2.74 and 2 at 2.81 Å)", "Se3": "4 Y (1 at 2.78, 1 at 2.86 and 2 at 2.93 Å)"}, "shortest_distances_of_other_pairs_Å": {"Y–Y": 3.89}, "lowest_mixture_of_other_formulas": [{"formula": "Y2Se3", "space_group": "Fddd", "share_of_atoms": 0.833, "formation_energy_eV_per_atom": -2.192, "structure_is_from": "the Materials Project"}, {"formula": "Y2Te3", "space_group": "Fddd", "share_of_atoms": 0.167, "formation_energy_eV_per_atom": -1.685, "structure_is_from": "the Materials Project"}], "energy_above_that_mixture_meV_per_atom": 97}, "notes_on_the_results": {"notes": ["With a gap as narrow as this crystal's, r²SCAN+rVV10 can put the wrong valley lowest, as it does in Ge.", "Through its 1 Te and 5 Se, Y1 shares edges with 8 Y, and corners with 2 Y (Y–Se/Te–Y 154 to 180°). Through its 2 Te and 4 Se, Y2 shares edges with 8 Y, and corners with 5 Y (Y–Se/Te–Y 154 to 180°).", "No moments survive from a start with parallel spins.", "The band gap is direct, at Γ. The conduction bands are as low at the zone-boundary point k = (1, 0, 0), to within 0.01 eV. Here k is in the reciprocal axes of the conventional cell.", "Spin–orbit coupling changes the gap by at most a third, and on average narrows the direct gaps by under a third of the least one, so the bands are taken not to be inverted by it.", "In r²SCAN+rVV10, a gap as narrow as this crystal's is often half the real one, or less."], "on_the_method": {"known_error": "On compounds with a large volume per atom in our tests, it missed measured formation enthalpies by 0.06 eV per atom and volumes by 1.7% on average. Its competing phases and elements may have used any of our builds. Put on one zero, their energies agreed within 0.13 meV per atom in nine of ten, but about one magnetic run in fifty ended in another state."}}, "run_times": {"relaxation_and_ground_state": ["The learned potential PET-MAD, first guess at the structure, which DFT may not use (10 atoms): 21 s on 4 vCPUs (AMD EPYC).", "r²SCAN+rVV10 single point, 2 runs (10 atoms): 10 s (48 k-points) and 17 s (36 k-points, spin-polarised) on 4 vCPUs (AMD EPYC).", "r²SCAN+rVV10 single point, 2 runs (10 atoms): 8 s (160 k-points) and 9 s (192 k-points) on 16 vCPUs (AMD EPYC).", "r²SCAN+rVV10 relaxation (10 atoms, 80 k-points, 6 steps): 11 s on 16 vCPUs (AMD EPYC).", "r²SCAN+rVV10 single point with band energies (10 atoms, 80 k-points, bands at 156 k-points): 22 s on 16 vCPUs (AMD EPYC).", "r²SCAN+rVV10 single point with band energies (10 atoms, 80 k-points, bands at 11 k-points): 16 s on 4 vCPUs (AMD EPYC).", "r²SCAN+rVV10+SOC single point with band energies, 2 runs (10 atoms, 48 k-points): 16 s (bands at 11 k-points) and 19 s (with a search for the band edges over many further k-points) on 16 vCPUs (AMD EPYC).", "Together these used 27 vCPU-minutes."]}}